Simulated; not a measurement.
{"fragment": "CH3CH2CH2CH2", "formula": "C4H9", "face": "IrAl(110)", "about": "Part of a network of reactions for the thermal atomic layer deposition of IrAl on itself. The slab was cut from the crystal at rev-vdW-DF2's lattice (a = 3.006 Å), and is 6.5 Å thick, with its lowest 50% of atoms held and Al and Ir outermost. In rev-vdW-DF2 it had the lowest surface energy, by only 1 to 3%, of 8 endings of 5 low-index faces that aren't polar, each in its smallest cell, at chemical potentials midway between those of the film's equilibria with its two neighbouring solids. In rev-vdW-DF2's tests of this slab with Cl, CO and an adatom, a finer k-mesh than the energies' moved an energy of adsorption by up to 0.04 eV (2.2%), a wider cell (where the site was the same) by 0.02 eV (1.0%), and more held layers by 0.08 eV (4.1%), where the percentages are of those energies' mean size.", "method": "Plane-wave PAW DFT. rev-vdW-DF2 made the structures and vibrations, from starts that learned potentials proposed, and r²SCAN+rVV10, optB88-vdW and RPBE are single points on those structures. optB88-vdW is close kin to rev-vdW-DF2, so their agreement shows little, and RPBE has no dispersion, so it binds large fragments too weakly. A star marks what is adsorbed. Each fragment is alone in its cell on a clean face, where a film that grows is crowded and rough. Energies are electronic, with no zero-point energy unless they say so. The slab is Al32Ir32, with its lowest 32 atoms held, in a cell of 1.02 nm² by 25 Å, with a dipole correction. Its k-mesh is 2×2 shifted for structures and 3×3 for energies, which are extrapolated from a Gaussian smearing of 0.2 eV. Each energy had a search for lower electronic states. rev-vdW-DF2's also tested for a magnet, and the other methods have spin only where it found one. Free molecules and solids were relaxed in rev-vdW-DF2 too, in cells and meshes of their own, and each method has one cutoff for them and the slab. Atoms count as bonded within 1.22 times the sum of their covalent radii plus 0.1 Å, and hollows of different stacking aren't told apart. Wavenumbers are with the slab held still, so by the reduced mass the stretch of a bond to one of its atoms is too low, by up to about half where that atom is much the lighter.", "search": "The learned potential PET-MAD relaxed 112 starts, which were made by docking it at random sites. It then tried 64 changes to the lowest. Another learned potential relaxed 144 more starts. DFT relaxed 5 of the proposed structures.", "known_errors": ["Against 9 binding energies of H, O and small molecules on Ru, Rh and Ir, derived from measurements, the mean absolute error was 0.33 eV (29% of the mean size) in rev-vdW-DF2, 0.49 (43%) in r²SCAN+rVV10, 0.33 (29%) in optB88-vdW and 0.29 (25%) in RPBE. In rev-vdW-DF2, all of them were too strong. RPBE's error is mostly that of NH₃ and two alkanes, which it binds too weakly or not at all. In rev-vdW-DF2, 7 differences between them of over 0.2 eV (0.61 on average) were 25% off, and 100% had the right sign. So rev-vdW-DF2 missed our pass mark (0.2 eV and 25%, with differences under 50% off and 85% right in sign). Trends between faces are barely tested. No measured case had a halogen, a precursor or a large ligand, or was on Mo or a compound.", "A random 75 early fragments were searched again, about three times as hard and from another seed. In rev-vdW-DF2 that found a state over 0.1 eV lower (3% of a mean formation energy) in 6 of them, by at most 0.8 eV. The larger ones among them had had about 50 to 65 starts on PET-MAD, where later ones have 112."], "first_starts_that_became_something_else_on_PET-MAD": {"CH3CH2CHCH2* + H*": 4}, "formation_energy_eV": {"reaction": "4 CH4(g) → CH3CH2CH2CH2* + 3.5 H2(g)", "rev-vdW-DF2": 2.03, "r²SCAN+rVV10": 2.22, "optB88-vdW": 2.02, "RPBE": 3.36, "range": "1.34 eV, 56% of their mean size (0.20 eV without RPBE)", "signs": "agree"}, "in_rev-vdW-DF2": {"bonded": "C to 1 Ir", "bonds_to_the_slab_Å": {"C1–Ir(s)": [2.2]}, "own_bonds_Å": {"C1–C4": 1.53, "C4–C7": 1.52, "C7–H9": 1.15, "C7–C10": 1.52}, "bader_charge_e": -0.15, "bader_charges_e": {"C1": -0.13, "C4": 0.05, "C7": 0.03, "C10": 0.03}, "work_function_eV": {"clean": 5.22, "with_it": 4.66}, "d_band_centre_of_the_bonded_atoms_when_clean_eV": -1.69, "largest_move_of_a_slab_atom_Å": 0.16, "wavenumbers_cm-1": "36 69 78 127 180 219 256 266 439 445 675 705 828 860 982 997 1024 1053 1135 1161 1176 1223 1267 1307 1328 1361 1412 1418 1441 1444 2384 2858 2879 2921 2930 2941 2978 2991 3007", "poses_and_their_eV_above_it_on_the_structures_mesh": [["C to 1 Ir", 0.0], ["C to 1 Ir", 0.12], ["C to 1 Ir", 0.14]], "structure_Å": "C1 0.00 0.00 2.11; H2 0.29 1.02 2.39; H3 0.84 -0.64 2.43; C4 -1.25 -0.41 2.89; H5 -1.07 -0.14 3.96; H6 -2.12 0.20 2.59; C7 -1.61 -1.88 2.88; H8 -0.75 -2.50 3.21; H9 -1.77 -2.20 1.79; C10 -2.87 -2.23 3.64; H11 -2.76 -2.01 4.71; H12 -3.73 -1.65 3.27; H13 -3.12 -3.30 3.54; Ir(s) -0.08 0.01 -0.09"}, "run_times": ["a search for a fragment's poses with the learned potential PET-MAD (77 atoms): 357 s on 16 vCPUs (AMD EPYC).", "relaxations with a learned potential, and not DFT (77 atoms): 26 s on one shared H100.", "rev-vdW-DF2 relaxation of a slab, 6 runs (64 to 77 atoms): 18 to 305 s each on 16 vCPUs (AMD EPYC, Intel Xeon).", "rev-vdW-DF2 single point on a slab, with a search for lower electronic states, 3 runs (64 to 77 atoms): 13 to 628 s each on 16 vCPUs (AMD EPYC, Intel Xeon).", "r²SCAN+rVV10 single point on a slab, with a search for lower electronic states, 2 runs (64 to 77 atoms): 79 to 91 s each on 16 vCPUs (AMD EPYC).", "optB88-vdW single point on a slab, with a search for lower electronic states, 2 runs (64 to 77 atoms): 30 to 112 s each on 16 vCPUs (AMD EPYC, Intel Xeon).", "RPBE single point on a slab, with a search for lower electronic states, 2 runs (64 to 77 atoms): 19 to 49 s each on 16 vCPUs (AMD EPYC, Intel Xeon).", "rev-vdW-DF2 force constants of an adsorbate by finite differences in the DFT code, 3 runs (77 atoms): 270 to 987 s each on 16 vCPUs (AMD EPYC, Intel Xeon)."]}